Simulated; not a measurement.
{"formula": "MgNiGe", "space_group": "I4/mmm", "property": "Bader charges", "method": {"name": "r²SCAN, with Bader's analysis of the density", "program": "our DFT code", "known_error": "In our tests on over 100 crystals, our DFT code's and VASP's mean charges of an element differed by 0.01 e in the median, and by about 0.3 e at most, in perchlorates, where our DFT code's match a calculation with all the electrons."}, "notes": ["A Bader charge is not an oxidation state: in a salt it's usually smaller, and in an alloy it also counts how the atoms share the space.", "Our own script averages the atoms' charges, and gives any maximum of the density on a bond between two like atoms of a non-metal or metalloid to those atoms.", "Electrons between the atoms, as in an electride, count as an atom's unless the density has a maximum there."], "caution": "The crystal's structure or ground state is in some doubt; see the notes after the results.", "values": {"mean_charges_e": {"Mg": 1.6, "Ni": -0.54, "Ge": -1.06}, "mean_basin_volumes_Å3": {"Mg": 6.1, "Ni": 14.8, "Ge": 25.7}}, "structure": {"cell": {"a": 3.932, "c": 12.072}, "sites": [["Mg", "4e", 0, 0, 0.1532], ["Ni", "4c", 0, 0.5, 0], ["Ge", "4e", 0, 0, 0.382]], "relaxed_in": "r²SCAN", "starting_structure": "a calculated one from the Alexandria database"}, "ground_state": {"method": "r²SCAN", "program": "our DFT code", "energy_above_hull_meV_per_atom": 29, "magnetic_order": "ferromagnetic", "kind_of_order_is_decided_in_this_method": false}, "notes_on_the_results": {"notes": ["The remaining notes are on the crystal's structure and ground state.", "The crystal lies 29 meV per atom above another structure of this formula, a measured one (COD 4335168) in space group Pnma.", "The magnetic order is undecided, since the lowest states are too close to rank with confidence. DFT often gives a metal weak moments that the real one lacks, so this one's may not be real."]}, "run_times": {"this_property": ["Our DFT code, r²SCAN single point with Bader charges (6 atoms, 972 k-points, spin-polarised): 1.7 min on 4 vCPUs (Intel Xeon)."]}}